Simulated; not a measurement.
{"title": "Electromigration: the electrons' wind on dissolved In as it jumps into a vacancy of Au", "method": "Plane-wave PAW DFT, at 570 eV with a Fermi–Dirac smearing of 0.1 eV and no spin–orbit coupling, in a cell of 64 sites at the cold lattice. r²SCAN relaxed this named jump's ends, from shaken starts, and its path, by a nudged elastic band of five images, and searched its start and top for lower electronic states. Other routes through the crystal weren't searched here. On a spline through that band, and with no further relaxation, 9 images (half of them by symmetry) gave self-consistent Hamiltonians on 4×4×4 k-points, which the program projected on s, p and d orbitals on 2×2×2. The highest energy is that of a parabola through the top three. The wind is from our own script, and not from that program. It sets each Hamiltonian into the infinite crystal, solves for the scattered waves at the Fermi level (broadened by 0.06 eV) to all orders, fills them as a current would with one relaxation time for all, and sums their work on the atom and its yielding neighbours. Between images it interpolates the Hamiltonians by a cubic, and takes more points of that wherever the force peaks. PBEsol, RPBE and LAK take the same path, scaled to each one's own volume of the crystal, and start from the same spin state. This is a jump in the bulk, whereas atoms in a thin line mostly move along its boundaries and faces. LAK's energies aren't given.", "our tests": "From cells of 64 sites to ones of 108 or 125, r²SCAN's K changed by 1 to 11% for the own atoms of Al, Cu and Mo, by 9 µΩ·cm (over half of a value near zero) for Rh's, and by 40% for Ni in NiAl. From about 100 sites to twice as many, it changed by 7% for that jump and by 4% for one of Al in CuAl2. Twice as many images changed it by 2% or less for Mn in Cu and Nb in Al3Nb, by 3 and 12 µΩ·cm (17% and nearly all, of values near zero) for Ir in IrAl and Rh in RhSi, and by 6 to 48% for Co in Cu, Rh, Ir, W and Co2Si, whose electronic state seems to switch on the way. A band of 11 images changed it by at most 5% in five crooked jumps, and twice the broadening raised Mo's by 11%. On unrelaxed jumps in PBEsol, a rough second route through the program's own linear response gave the force at the top within about 15% in Cu and Al and 35% in Mo. The single relaxation time is untested, and matters most where electrons and holes nearly cancel.", "lab check": "This method missed its lab check. Against 14 firmly measured effective charges times resistivities, nearly all in noble or simple metals, the main method had the wrong sign in 1 (sodium, whose cold cell distorted), and erred by a factor of 1.7 on average, with a wrong sign counted as tenfold. Against 14 less certain ones it had the wrong sign in 4, and the factor was 3.3. In transition metals its sign was wrong in 3 of 4. Most measurements include the direct force, and laboratories differ severalfold. We found none for Ru, Mo, Rh, Ir, W or a compound.", "host": {"formula": "Au", "structure": "fcc", "space group": "Fm-3m (225)", "a, b and c in r²SCAN, Å": [4.124, 4.124, 4.124]}, "jump": {"sites": "from the Au site to another", "length, Å": 2.92, "in units of a, b and c": [0.0, 0.5, 0.5]}, "result": {"about": "K is the current's work over the whole jump, divided by the jump's length, the charge e and the current density. It's negative where the atom is pushed along the electrons' flow, towards the anode, and K over the metal's resistivity is the wind's part of this jump's effective charge Z*. The field's direct force isn't in it. An element's measured Z* combines all the jumps that carry it through the crystal, and a solute's also has the flow of vacancies around it.", "the wind's coefficient K, in µΩ·cm, for a current along the jump": {"r²SCAN": -134, "PBEsol": -114, "RPBE": -156, "LAK": -186}, "K with the Fermi level 0.05 eV lower and higher, in r²SCAN": [-133, -135], "direction": "As calculated, with the current along the jump, the wind pushes it along the electrons' flow in each method, and their range is 49% of their mean.", "the size of its mean force at 10 MA/cm², in r²SCAN, eV/µm": 0.13, "the highest energy over the start, with no current, eV": {"r²SCAN": 0.36, "PBEsol": 0.45, "RPBE": 0.33}, "rates": {"about": "The common logarithm of (kT/h) exp(−E/kT), per second, for this jump once the vacancy is there, with the highest energy as E. The prefactor is assumed, so it may be a power of ten or two off. In our tests, larger cells changed such barriers by up to 7%, or by up to about 2.5 powers of ten at 105 °C.", "105 °C": {"r²SCAN": 8.1, "PBEsol": 6.9, "RPBE": 8.5}, "400 °C": {"r²SCAN": 10.5, "PBEsol": 9.8, "RPBE": 10.7}}}, "along the path, in r²SCAN": {"the atom's progress along the jump at each image, Å": [0.14, 0.42, 0.74, 1.1, 1.46, 1.81, 2.17, 2.49, 2.78], "energy at each image, eV": [0.0, 0.06, 0.2, 0.32, 0.36, 0.32, 0.2, 0.06, 0.0], "K in each stretch between images, µΩ·cm": [-97, -133, -166, -185, -185, -166, -132, -96], "its nearest atoms in r²SCAN, Å": {"at the start": ["2 Au at 2.83", "2 Au at 2.84", "2 Au at 2.91", "4 Au at 2.99", "1 Au at 3.01"], "at the top": ["2 Au at 2.67", "2 Au at 2.68", "2 Au at 3.14", "2 Au at 3.15"]}, "the whole defect's resistivity, µΩ·cm per at.%": {"by our script, with Ziman's formula, along the jump": {"at the start": 3.25, "at the middle image": 5.03}, "at the start, as a mean over directions": {"by that formula": 2.86, "by the program's own solver, in r²SCAN": 2.72}}}, "series": ["The electrons' wind on dissolved In in conductors for wiring", "The electrons' wind on atoms that jump 2.92 Å into a vacancy of Au"], "structures, in r²SCAN": {"crystal": {"primitive vectors, Å": [[0.0, 2.0622, 2.0622], [2.0622, 0.0, 2.0622], [2.0622, 2.0622, 0.0]], "atoms, Å": ["Au 0 0 0"], "supercell, in primitive vectors": [[4, 0, 0], [0, 4, 0], [0, 0, 4]]}, "the jump's two sites, Å": [[0.0, 0.0, 0.0], [0.0, 2.0622, 2.0622]], "the atom and its nearest at the start, from its first site": ["In 0.002 0.098 0.099", "Au -2.033 0.046 2.069", "Au 2.039 2.068 0.042", "Au 2.04 0.042 2.072", "Au -2.037 2.073 0.04", "Au 0.001 -2.046 2.072", "Au 0.002 2.068 -2.048", "Au 2.066 0.004 -2.056", "Au 2.068 -2.057 0.008", "Au -2.067 -2.055 0.009", "Au -2.067 0.009 -2.057", "Au -0.003 -2.033 -2.033", "Au 0.002 4.08 0.048", "Au 0.002 0.049 4.082", "Au 4.132 0.002 0.004", "Au -4.13 0.005 0.002", "Au -0.004 -4.122 0.003", "Au 0 0.003 -4.123"], "the atom and its nearest at the top, from its first site": ["In 0 1.031 1.031", "Au 2.216 2.088 -0.03", "Au -2.216 -0.026 2.093", "Au 2.217 -0.033 2.094", "Au -2.217 2.095 -0.032", "Au 0 0.066 4.024", "Au 0 1.997 -1.961", "Au -0.003 -1.962 2.002", "Au 0.003 4.025 0.06", "Au -2.043 4.073 2.055", "Au 2.042 -2.011 0.007", "Au -2.045 -2.009 0.007", "Au 2.045 4.072 2.055", "Au -2.046 0.008 -2.012", "Au 2.046 2.055 4.074", "Au -2.046 2.058 4.073", "Au 2.046 0.004 -2.011", "Au 0.001 4.053 4.053", "Au -0.001 -1.991 -1.991"]}, "run_times": ["r²SCAN relaxation of the perfect crystal (1 atoms): 6 s on 8 vCPUs (AMD EPYC).", "r²SCAN relaxations and nudged elastic band in the DFT code (63 atoms): 1,807 s on 16 vCPUs (AMD EPYC).", "r²SCAN single points along a jump, with their models in local orbitals, in the DFT code (63 atoms): 528 s on 16 vCPUs (AMD EPYC).", "PBEsol stresses of the perfect crystal, for its volume, in the DFT code (1 atoms): 8 s on 8 vCPUs (AMD EPYC).", "PBEsol single points along a jump, with their models in local orbitals, in the DFT code (63 atoms): 1,382 s on 16 vCPUs (Intel Xeon).", "RPBE stresses of the perfect crystal, for its volume, in the DFT code (1 atoms): 7 s on 8 vCPUs (AMD EPYC).", "RPBE single points along a jump, with their models in local orbitals, in the DFT code (63 atoms): 1,412 s on 16 vCPUs (Intel Xeon).", "LAK stresses of the perfect crystal, for its volume, in the DFT code (1 atoms): 8 s on 8 vCPUs (AMD EPYC).", "LAK single points along a jump, with their models in local orbitals, in the DFT code (63 atoms): 578 s on 16 vCPUs (AMD EPYC).", "r²SCAN residual resistivity in the DFT code (63 atoms): 79 s on 16 vCPUs (AMD EPYC)."]}